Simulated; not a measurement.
{"step": "Si• + H₂ → Si–H + H", "site": "a dangling bond on Si, backed by two Si and one O", "place": "0.4 Å into the Si from interface 4, the lower (001) face of Si under SiO₂", "stack": "Al-doped HfO₂/SiO₂ on Si(001)", "series": ["the step X• + H₂ → X–H + H (X is the site's own atom), at the dangling bonds in a stack of Al-doped HfO₂/SiO₂ on Si(001)"], "model": "The clean cell has 290 atoms and is 10.9 × 10.9 Å in the plane. It repeats 16 Å of Si, 6 Å of amorphous SiO₂, 11 Å of amorphous HfO₂ and 5 Å of amorphous SiO₂, with no vacuum. The cell is a periodic stack of 16 Å of Si(001), at its own r²SCAN lattice in the plane, and 11 Å of amorphous HfO₂, of about 9.2 g/cm³, with 6 Å of amorphous SiO₂ between them on each side. Two Al atoms (1.7×10¹⁴ cm⁻²) lie at each interface of the SiO₂ with the HfO₂, as a dipole layer. The channel's two faces have 24 Si–O and 4 Si–H bonds, and 2 Si–Si between their own atoms. The film has just enough oxygen to close every shell. The learned potentials NEP89 and PET-MAD melted the film and cooled it over about 160 ps, with restraints that kept the faces' chosen bonds, the layers and a small dipole, and kept it from crystallising. It was chosen from several such quenches for a clean gap and a weak field in the channel, in r²SCAN. r²SCAN made and undid 24 defects in it, to let it settle, and relaxed its atoms and its period. A real interface has many local structures, and this is only one model.", "method": "Plane-wave PAW DFT in our DFT code, with waves that fade out about a cutoff of 510 eV and end at 561, the one k-point (¼, ¼, ¼) and 0.01 eV of Gaussian smearing. A model of springs sketched routes for this step, with its possible partners and the sides from which they meet. A learned potential followed those, and proposed 3 routes. The meta-GGA r²SCAN took a single point at each one's top, and relaxed the ends of each, with all atoms free in a fixed lattice. It ran a climbing-image nudged elastic band of five inner images on 3 of them, and the one with about the lowest top is given, with a preference for the named bonds and for low ends. The screened hybrid HSE06 then relaxed that route's ends and band again. The values in the double range-separated hybrid HISS and the long-range corrected hybrid LC-ωPBE are single points on HSE06's structures. The values in r²SCAN+rVV10 and the GGA RPBE are single points on r²SCAN's structures. The periodic images of each stage's fitted dipole are removed by this study's own model of layered dielectrics. Every functional's start, top and end were solved with a search for lower electronic states. This is one step at one site of one model, and another mechanism can be lower. The energies have no vibrations, tunnelling or temperature.", "known_errors": "Against 10 measured activation energies of H₂'s reaction with dangling bonds and of the H's loss, with zero-point terms, HSE06 was 0.35 eV off on average (16% of their size). That missed our marks, but beat predicting no change between like cases. The others' mean misses were: HISS 0.36 eV (17%), r²SCAN 0.39 eV (18%). At the Si and Ge of a channel, its barriers counted from H₂ in the gas were on average 0.33 eV too low (21%), and its energies to free an H atom 0.48 eV too high (18%). Some of the measured barriers count from H₂ dissolved in the oxide, which could move that first error by 0.1 eV (6%) either way. Those are all in Si, SiGe, SiC or SiO₂, and no other material's, passivant's or step's energy was checked. In 162 cases drawn at random, a wider search from another seed found a top over 0.1 eV lower in r²SCAN for 11, by up to 1.05 eV (65% of its barrier). In 124 cases, VASP's r²SCAN barrier on the same structures differed by 0.01 eV on average (0.9%). A site alone was relaxed once from the clean stack's structure, with no search for lower forms. ", "notes": ["In HSE06 and r²SCAN the H that is given off ends bonded to Si14, and not as a free atom.", "In HSE06 and r²SCAN the program warned that an end may lie above its minimum, which would make the barrier from it too low.", "In HSE06 the path dips at least 0.09 eV under its start on that side of the top, so the barrier from that dip is higher.", "In r²SCAN the path passes a well of at least 0.28 eV, so it is more than one step, and only one of its tops was climbed.", "In r²SCAN the path dips at least 0.07 eV under its start on that side of the top, so the barrier from that dip is higher.", "In r²SCAN another route's start, with the reactants placed otherwise, lies 0.13 eV under this one's, so the barrier from there is that much higher."], "conventions": "The reaction energy is the end's less the start's. Each is this route's own local minimum, with the reactants or the products side by side, and their lowest form can lie well under it. Atoms keep their numbers in the clean stack, but for added ones and the site's own H, which follow those, and z runs across the layers. Each near atom is given in one periodic image, so a bond may cross the cell's edge. An IAO charge is an atom's charge in our DFT code's intrinsic atomic orbitals.", "bonds_in_HSE06": {"broken": ["Si14–Si23", "H291–H292"], "formed": ["Si6–H291", "Si14–H292"]}, "barrier_eV": {"HSE06": 0.77, "HISS": 0.74, "LC-ωPBE": 0.72, "r²SCAN": 0.76, "r²SCAN+rVV10": 0.76, "RPBE": 0.84}, "reverse_barrier_eV": {"HSE06": 0.94, "HISS": 0.97, "LC-ωPBE": 0.97, "r²SCAN": 0.9, "r²SCAN+rVV10": 0.87, "RPBE": 0.93}, "reaction_energy_eV": {"HSE06": -0.17, "HISS": -0.22, "LC-ωPBE": -0.25, "r²SCAN": -0.14, "r²SCAN+rVV10": -0.11, "RPBE": -0.08}, "eV over the neutral dangling bond alone and H₂ in the gas": {"start": {"HSE06": 0.25, "HISS": 0.22, "LC-ωPBE": 0.25, "r²SCAN": 0.18, "r²SCAN+rVV10": 0.09, "RPBE": 0.47}, "top": {"HSE06": 1.02, "HISS": 0.96, "LC-ωPBE": 0.97, "r²SCAN": 0.95, "r²SCAN+rVV10": 0.85, "RPBE": 1.32}, "end": {"HSE06": 0.08, "HISS": -0.01, "LC-ωPBE": 0.0, "r²SCAN": 0.05, "r²SCAN+rVV10": -0.03, "RPBE": 0.39}}, "eV over the neutral passivated site alone and a free H atom": {"start": {"HSE06": -0.64, "HISS": -0.59, "LC-ωPBE": -0.53, "r²SCAN": -0.82, "r²SCAN+rVV10": -0.9, "RPBE": -0.62}, "top": {"HSE06": 0.13, "HISS": 0.15, "LC-ωPBE": 0.19, "r²SCAN": -0.06, "r²SCAN+rVV10": -0.14, "RPBE": 0.23}, "end": {"HSE06": -0.81, "HISS": -0.82, "LC-ωPBE": -0.78, "r²SCAN": -0.96, "r²SCAN+rVV10": -1.01, "RPBE": -0.7}}, "reaction_energy_between_the_separated_parts_eV": {"HSE06": 0.88, "HISS": 0.81, "LC-ωPBE": 0.78, "r²SCAN": 1.01, "r²SCAN+rVV10": 0.98, "RPBE": 1.09}, "agreement_of_the_functionals": {"spread_of_the_barrier": "0.12 eV, or 16% of HSE06's barrier", "all_give_the_reaction_energy_one_sign": true}, "paths": {"HSE06": {"distance_along_it_angstrom": [0.0, 1.83, 3.47, 4.89, 6.49, 7.21, 8.47], "uncorrected_energy_eV": [0.0, 0.02, -0.09, 0.77, 0.48, 0.22, -0.17], "lengths_angstrom": {"Si6–H291": [2.47, 2.39, 2.59, 1.52, 1.48, 1.48, 1.48], "Si14–Si23": [2.38, 2.38, 2.38, 2.38, 2.39, 2.41, 3.28], "Si14–H292": [4.39, 4.08, 3.5, 3.79, 2.66, 2.24, 1.51], "H291–H292": [0.75, 0.75, 0.75, 1.5, 2.46, 2.9, 2.56]}}, "r²SCAN": {"distance_along_it_angstrom": [0.0, 1.55, 3.29, 4.58, 6.33, 7.24, 8.44], "uncorrected_energy_eV": [0.0, 0.04, -0.07, 0.76, -0.05, 0.22, -0.14], "lengths_angstrom": {"Si6–H291": [2.49, 2.34, 2.57, 1.52, 1.49, 1.48, 1.49], "Si14–Si23": [2.39, 2.39, 2.38, 2.39, 2.74, 2.42, 3.23], "Si14–H292": [4.44, 4.13, 3.59, 3.62, 1.63, 2.23, 1.52], "H291–H292": [0.75, 0.75, 0.75, 1.51, 2.87, 2.85, 2.6]}}}, "hydrogen's_vibrations_in_r²SCAN": {"moving_atoms_with_all_others_held": ["H291", "H292"], "harmonic_modes_per_cm": {"start": [214, 296, 326, 352, 491, 4261], "top": ["416i", 235, 280, 544, 729, 1863], "end": [572, 644, 709, 756, 1984, 2158], "H₂ in the gas": [4437]}, "zero_point_energy_to_add_eV": {"barrier": {"H": -0.142, "D": -0.1}, "top_over_H₂_in_the_gas": {"H": -0.05, "D": -0.03}, "reverse_barrier": {"H": -0.197, "D": -0.139}, "reaction_energy": {"H": 0.055, "D": 0.039}}}, "rates": {"about": "Estimates as (kT/h) exp(−barrier/kT), with any zero-point term above, and with no entropy or tunnelling. They are for atoms that already lie as at that end, so the supply of a reactant isn't in them. A barrier under 0.15 eV has none, nor has a path with no top between its ends, or an end that is held or that lies over a dip. The isotope ratio is from the harmonic partition functions of the modes above. An error of 0.1 eV is a factor of 18 at 125 °C, and of 6 at 400 °C.", "forward at 125 °C": {"log10_per_second": {"HSE06": 5.0, "HISS": 5.3, "LC-ωPBE": 5.6, "r²SCAN": 5.1, "r²SCAN+rVV10": 5.1, "RPBE": 4.1}, "spread_in_decades": 1.5, "rate_over_that_with_D_for_every_moving_H": 4.6}, "forward at 400 °C": {"log10_per_second": {"HSE06": 8.4, "HISS": 8.7, "LC-ωPBE": 8.8, "r²SCAN": 8.5, "r²SCAN+rVV10": 8.5, "RPBE": 7.9}, "spread_in_decades": 0.9, "rate_over_that_with_D_for_every_moving_H": 2.8}, "reverse at 125 °C": {"log10_per_second": {"HSE06": 3.5, "HISS": 3.1, "LC-ωPBE": 3.1, "r²SCAN": 4.0, "r²SCAN+rVV10": 4.4, "RPBE": 3.6}, "spread_in_decades": 1.3, "rate_over_that_with_D_for_every_moving_H": 4.1}, "reverse at 400 °C": {"log10_per_second": {"HSE06": 7.6, "HISS": 7.4, "LC-ωPBE": 7.4, "r²SCAN": 7.9, "r²SCAN+rVV10": 8.1, "RPBE": 7.7}, "spread_in_decades": 0.7, "rate_over_that_with_D_for_every_moving_H": 2.3}}, "electrons_in_HSE06": {"gap of Si, eV": 1.13, "start": {"iao_charges": {"H291": -0.01, "H292": 0.0, "Si6": 0.54}, "hirshfeld_spins": {"Si6": 0.54}, "localised orbitals over the valence edge of Si": [{"eV": -0.1, "spin": "up", "filling": 1.0, "largest_shares": {"Si6": 0.27, "Si9": 0.06, "Si16": 0.05, "H291": 0.05}}, {"eV": 1.59, "spin": "down", "filling": 0.0, "largest_shares": {"Si6": 0.19, "Si9": 0.05, "Si16": 0.04, "H291": 0.04}}]}, "top": {"iao_charges": {"H291": -0.1, "H292": -0.03, "Si6": 0.7}, "hirshfeld_spins": {"H292": 0.65, "Si6": 0.1}}, "end": {"iao_charges": {"H291": -0.11, "H292": -0.09, "Si6": 0.7}, "hirshfeld_spins": {"Si23": 0.45}, "localised orbitals over the valence edge of Si": [{"eV": 0.94, "spin": "down", "filling": 0.0, "largest_shares": {"Si23": 0.36}}]}}, "ends_in_HSE06": {"start": [{"atom": "H291", "bonds_angstrom": {"H292": 0.749}}, {"atom": "H292", "bonds_angstrom": {"H291": 0.749}}, {"atom": "Si6", "bonds_angstrom": {"O109": 1.644, "Si9": 2.331, "Si16": 2.345}, "bond_angles_degrees": [107.5, 108.3, 112.8]}], "end": [{"atom": "H291", "bonds_angstrom": {"Si6": 1.484}}, {"atom": "H292", "bonds_angstrom": {"Si14": 1.514}}, {"atom": "Si6", "bonds_angstrom": {"H291": 1.484, "O109": 1.647, "Si9": 2.342, "Si16": 2.349}, "bond_angles_degrees": [106.3, 106.9, 107.4, 111.2, 111.4, 113.2]}]}, "near_atoms_in_HSE06_angstrom": {"start": {"H292": [-1.96, 1.22, 0.57], "H291": [-1.24, 1.38, 0.66], "O115": [-2.37, -1.26, 0.14], "Si6": [0.9, 2.05, 1.71], "O240": [0.47, -1.81, -2.11], "O158": [1.21, 0.8, -2.44], "O178": [-2.74, 0.57, -1.69], "Si136": [-3.13, -0.96, -1.26], "O118": [0.67, -3.45, -0.07], "Si5": [-2.66, -1.47, 1.75], "Si9": [2.03, 0.38, 2.88], "O194": [-0.78, 2.38, -2.51], "Si183": [-1.91, 1.26, -2.88], "Si14": [-0.79, -2.33, 2.87], "Si263": [0.75, 2.26, -3.05], "O109": [2.01, 3.15, 1.21], "Si1": [3.75, -0.66, 1.59], "Si8": [0.29, -3.91, 1.47], "Si22": [0.61, -0.94, 4.21], "Si16": [-0.69, 3.16, 3.04], "Si13": [-3.46, 0.36, 3.03], "O117": [-2.43, 4.03, 0.39], "O112": [-4.34, 2.23, 0.5], "O209": [-3.55, 3.13, -1.79], "Si146": [-3.8, 3.53, -0.27], "Si7": [-1.85, 4.71, 1.74], "Si3": [3.04, 4.31, 1.74], "Si2": [-5.0, 1.64, 1.85], "Si17": [3.33, 1.77, 4.35], "Si23": [-2.05, -3.66, 4.4], "Si24": [0.61, 4.57, 4.4]}, "top, those over 0.1 Å from the start": {"H292": [0.0, 0.0, 0.0], "H291": [0.19, 1.4, 0.49]}, "end, those over 0.1 Å from the start": {"H292": [0.13, -0.92, 1.35], "H291": [0.23, 1.48, 0.46], "O118": [0.74, -3.58, -0.14], "Si14": [-0.43, -1.88, 2.38], "Si23": [-2.14, -3.7, 4.49]}}, "other_routes_in_r²SCAN": ["Its top lies 0.01 eV under the given one's.", "Its top lies 0.11 eV over the given one's."], "run_times": ["r²SCAN relaxation in our DFT code (290 atoms): 184 s on 16 vCPUs (AMD EPYC).", "r²SCAN single point with a search for lower states in our DFT code, 4 runs (290 to 291 atoms): 177 to 282 s each on 32 vCPUs (AMD EPYC).", "sketches of the reaction's routes from a model of springs: 4 s on 2 vCPUs (AMD EPYC).", "searches for saddles and their ends with a learned potential, and not DFT (291 atoms): 137 s on one shared H100.", "r²SCAN single point in our DFT code, 3 runs (291 atoms): 169 to 511 s each on 16 vCPUs (AMD EPYC, Intel Xeon).", "r²SCAN relaxation of a reaction's end in our DFT code, 7 runs (289 to 291 atoms): 227 to 706 s each on 16 vCPUs (AMD EPYC, Intel Xeon).", "r²SCAN elastic band in our DFT code, 3 runs (291 atoms): 2,750 to 4,903 s each on 32 vCPUs (AMD EPYC, Intel Xeon).", "r²SCAN single point with a search for lower states in our DFT code (289 atoms): 20 s on one H100.", "HSE06 relaxation in our DFT code (290 atoms): 755 s on 32 vCPUs (AMD EPYC).", "HSE06 single point with a search for lower states in our DFT code (290 atoms): 77 s on one H200.", "HSE06 relaxation of a reaction's end in our DFT code (291 atoms): 646 s on 32 vCPUs (AMD EPYC).", "HSE06 relaxation of a reaction's end in our DFT code, 2 runs (289 to 291 atoms): 31 to 39 s each on one H100.", "HSE06 elastic band in our DFT code (291 atoms): 439 s on one H100.", "HSE06 single point with a search for lower states in our DFT code, 3 runs (291 atoms): 64 to 69 s each on one H100.", "HSE06 single point with a search for lower states in our DFT code (289 atoms): 1,755 s on 32 vCPUs (AMD EPYC).", "HISS single point with a search for lower states in our DFT code, 3 runs (291 atoms): 80 to 85 s each on one H100.", "HISS single point with a search for lower states in our DFT code (290 atoms): 97 s on one H200.", "HISS single point with a search for lower states in our DFT code (289 atoms): 4,984 s on 32 vCPUs (Intel Xeon).", "RPBE single point with a search for lower states in our DFT code, 4 runs (290 to 291 atoms): 141 to 622 s each on 32 vCPUs (AMD EPYC, Intel Xeon).", "RPBE single point with a search for lower states in our DFT code (289 atoms): 16 s on one H100.", "r²SCAN+rVV10 single point with a search for lower states in our DFT code, 4 runs (290 to 291 atoms): 206 to 393 s each on 32 vCPUs (AMD EPYC, Intel Xeon).", "r²SCAN+rVV10 single point with a search for lower states in our DFT code (289 atoms): 20 s on one H100.", "LC-ωPBE single point with a search for lower states in our DFT code, 4 runs (290 to 291 atoms): 139 to 148 s each on one H100.", "LC-ωPBE single point with a search for lower states in our DFT code (289 atoms): 6,231 s on 32 vCPUs (AMD EPYC).", "r²SCAN displacements of hydrogen in our DFT code, 3 runs (291 atoms): 2,170 to 6,657 s each on 16 vCPUs (AMD EPYC 9755, Intel Xeon)."]}